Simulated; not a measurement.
{"formula": "Cd2Pd3O8", "space_group": "R-3m", "property": "band gap", "method": {"name": "HSE06, without phonons or spin–orbit coupling, but for the values that name the coupling", "program": "dft", "known_error": "We have no test on such crystals, and in our tests on nine compounds of Pd, Pt or Ir without moments, none an oxide, fluoride or chloride, HSE06 missed the measured gap by 0.3 eV on average, either way."}, "notes": ["If this gap lies between the filled and the empty d levels of Pd, excitations within that shell can absorb light far below it.", "HSE06's band edges were sought on its k-mesh, at points where the ground state's bands lie at or near their edges, and where its own levels pointed to a narrower gap. So a place that symmetry doesn't fix is usually taken from those bands, and is only rough.", "Coordinates of k are in the reciprocal axes of the conventional cell."], "caution": "The crystal's structure or ground state is in some doubt; see the notes after the results.", "values": {"band_gap_eV": 2.57, "gap_type": "indirect", "valence_top_at": "Γ", "conduction_bottom_at": "near k = (0, 0.38, 0.08)", "least_direct_gap_eV": 2.74, "least_direct_gap_at": "near k = (0, 0.29, 0.14)", "band_gap_with_spin_orbit_eV": 2.56}, "structure": {"cell": {"a": 6.073, "c": 15.314}, "sites": [["Cd", "6c", 0, 0, 0.3548], ["Pd", "9d", 0.5, 0, 0.5], ["O", "6c", 0, 0, 0.1021], ["O", "18h", 0.1497, 0.8503, 0.2391]], "relaxed_in": "r²SCAN", "starting_structure": "a guess, made by putting other elements into another crystal's structure, and relaxing or resizing it with learned potentials"}, "ground_state": {"method": "r²SCAN", "program": "dft", "energy_above_hull_meV_per_atom": 0, "band_gap_eV": 1.29, "magnetic_order": "none"}, "notes_on_the_results": {"notes": ["The gap with spin–orbit coupling is HSE06's, less the 0.01 eV that the coupling takes from the gap in r²SCAN on this structure.", "The remaining notes are on the crystal's structure and ground state.", "Learned potentials relaxed some other structures of this formula and put them higher, and DFT didn't calculate them, so one may still be lower."]}, "run_times": {"this_property": ["HSE06 single point with band energies (13 atoms, 108 k-points, bands at 3 k-points): 28 s on 16 vCPUs (Intel Xeon).", "r²SCAN+SOC single point with band energies (13 atoms, 4×4×4 k-mesh, with a search for the band edges over many further k-points): 8 s on 16 vCPUs (Intel Xeon).", "Together these used 9.6 vCPU-minutes.", "Of these, the runs added for a study of the band edges with spin–orbit coupling (methods run: r²SCAN+SOC) used 2.1 vCPU-minutes.", "A calculation may also rest on runs that weren't added for it."]}}